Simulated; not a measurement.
{"series": "Ions by the loss of L from Co(CO)(NO)L (L neutral), in the gas", "what_changes": "the ligand L", "about": "These values are gathered from the members' own records, and the series may have further members that aren't given here. A pair of members is compared in the methods that have both. The methods disagree on it if two put it in opposite orders, each by more than any stated margin, and it's otherwise too close to tell if one is within that margin. Signs are counted likewise. A percentage is null where the mean size is within the margin. Agreement between methods doesn't show that they're right.", "quantities": [{"quantity": "the threshold at 0 K of dissociative ionisation, in eV", "methods_and_checks": ["A threshold is the least energy that an electron has to bring for the parts at rest, with no barrier or resonance calculated, and a negative one means that the step gives out energy. Single points in PySCF, in a triple-zeta basis with diffuse functions (quadruple zeta for CCSD(T)), on ωB97X-D3(BJ) structures, with a shared spin–orbit shift and, unless the value is vertical, zero-point energy. A member may never have been made. Each ion has the lowest form that any start reached. Other isomers weren't searched for, and may lie lower. The check that follows covers only the members that are marked as within it. On 16 measured thresholds of dissociative ionisation (of halomethanes, three hydrides and three carbonyls), ωB97M-V is off by a mean of 0.25 eV (2.1%), which passes the limit of 3% that was set beforehand, as do its trends."], "members": [{"member": "e⁻ + Co(vtms)(CO)(NO) → Co(CO)(NO)⁺ + SiMe3(vinyl) + 2 e⁻ (L = vtms, vinyltrimethylsilane)", "note": "In ωB97M-V, Co(vtms)(CO)(NO) is a mixture of spins (⟨S²⟩ is 1.04, against 0.00 for a pure singlet), and no energy is corrected for that. In ωB97M-V, Co(CO)(NO)⁺ is a mixture of spins (⟨S²⟩ is 1.59, against 0.75 for a pure doublet), and no energy is corrected for that.", "ωB97M-V": 8.65, "PBE0-D3(BJ)": 9.03, "r²SCAN-D4": 9.78, "B2GP-PLYP-D3(BJ)": 8.69}, {"member": "e⁻ + Co(C2Me2)(CO)(NO) → Co(CO)(NO)⁺ + MeC≡CMe + 2 e⁻ (L = C2Me2, 2-butyne)", "note": "In ωB97M-V, Co(C2Me2)(CO)(NO) is a mixture of spins (⟨S²⟩ is 0.96, against 0.00 for a pure singlet), and no energy is corrected for that. In ωB97M-V, Co(CO)(NO)⁺ is a mixture of spins (⟨S²⟩ is 1.59, against 0.75 for a pure doublet), and no energy is corrected for that.", "ωB97M-V": 8.73, "PBE0-D3(BJ)": 9.16, "r²SCAN-D4": 9.99, "B2GP-PLYP-D3(BJ)": 8.78}, {"member": "e⁻ + Co(CO)(NO)(N2) → Co(CO)(NO)⁺ + N2 + 2 e⁻ (L = N2, dinitrogen)", "note": "ωB97M-V is 0.57 eV from CCSD(T) for this value, so the main value is unsure. CCSD(T) is unsure, since its triples move it by 0.72 eV for this value. Its own record has more doubts.", "ωB97M-V": 7.7, "PBE0-D3(BJ)": 8.09, "r²SCAN-D4": 8.78, "B2GP-PLYP-D3(BJ)": 7.83, "CCSD(T)": 8.28}, {"member": "e⁻ + Co(CO)(NO)(CNMe) → Co(CO)(NO)⁺ + CNMe + 2 e⁻ (L = CNMe, methyl isocyanide)", "note": "ωB97M-V is 0.66 eV from CCSD(T) for this value, so the main value is unsure. CCSD(T) is unsure, since its triples move it by 0.79 eV for this value. Its own record has more doubts.", "ωB97M-V": 8.66, "PBE0-D3(BJ)": 9.09, "r²SCAN-D4": 9.79, "B2GP-PLYP-D3(BJ)": 8.87, "CCSD(T)": 9.32}, {"member": "e⁻ + Co(CO)(NO)(PF3) → Co(CO)(NO)⁺ + PF3 + 2 e⁻ (L = PF3, trifluorophosphine)", "note": "In ωB97M-V, Co(CO)(NO)(PF3) is a mixture of spins (⟨S²⟩ is 1.14, against 0.00 for a pure singlet), and no energy is corrected for that. In ωB97M-V, Co(CO)(NO)⁺ is a mixture of spins (⟨S²⟩ is 1.59, against 0.75 for a pure doublet), and no energy is corrected for that.", "ωB97M-V": 8.33, "PBE0-D3(BJ)": 8.73, "r²SCAN-D4": 9.47, "B2GP-PLYP-D3(BJ)": 8.51}, {"member": "e⁻ + Co(CO)(NO)(PH3) → Co(CO)(NO)⁺ + PH3 + 2 e⁻ (L = PH3, phosphine)", "note": "ωB97M-V is 0.59 eV from CCSD(T) for this value, so the main value is unsure. CCSD(T) is unsure, since its triples move it by 0.76 eV for this value. Its own record has more doubts.", "ωB97M-V": 8.26, "PBE0-D3(BJ)": 8.63, "r²SCAN-D4": 9.25, "B2GP-PLYP-D3(BJ)": 8.45, "CCSD(T)": 8.86}, {"member": "e⁻ + Co(CO)(NO)(PMe3) → Co(CO)(NO)⁺ + PMe3 + 2 e⁻ (L = PMe3, trimethylphosphine)", "note": "In ωB97M-V, Co(CO)(NO)(PMe3) is a mixture of spins (⟨S²⟩ is 1.27, against 0.00 for a pure singlet), and no energy is corrected for that. In ωB97M-V, Co(CO)(NO)⁺ is a mixture of spins (⟨S²⟩ is 1.59, against 0.75 for a pure doublet), and no energy is corrected for that.", "ωB97M-V": 8.73, "PBE0-D3(BJ)": 9.12, "r²SCAN-D4": 9.75, "B2GP-PLYP-D3(BJ)": 8.97}, {"member": "e⁻ + Co(CO)(NO)(NMe3) → Co(CO)(NO)⁺ + NMe3 + 2 e⁻ (L = NMe3, trimethylamine)", "note": "In ωB97M-V, Co(CO)(NO)(NMe3) is a mixture of spins (⟨S²⟩ is 1.35, against 0.00 for a pure singlet), and no energy is corrected for that. In ωB97M-V, Co(CO)(NO)⁺ is a mixture of spins (⟨S²⟩ is 1.59, against 0.75 for a pure doublet), and no energy is corrected for that.", "ωB97M-V": 8.44, "PBE0-D3(BJ)": 8.69, "r²SCAN-D4": 9.28, "B2GP-PLYP-D3(BJ)": 8.01}, {"member": "e⁻ + Co(CO)(NO)(py) → Co(CO)(NO)⁺ + pyridine + 2 e⁻ (L = py, pyridine)", "note": "In ωB97M-V, Co(CO)(NO)(py) is a mixture of spins (⟨S²⟩ is 1.35, against 0.00 for a pure singlet), and no energy is corrected for that. In ωB97M-V, Co(CO)(NO)⁺ is a mixture of spins (⟨S²⟩ is 1.59, against 0.75 for a pure doublet), and no energy is corrected for that.", "ωB97M-V": 8.46, "PBE0-D3(BJ)": 8.74, "r²SCAN-D4": 9.33, "B2GP-PLYP-D3(BJ)": 7.99}, {"member": "e⁻ + Co(CO)(NO)(NCMe) → Co(CO)(NO)⁺ + MeCN + 2 e⁻ (L = NCMe, acetonitrile)", "note": "ωB97M-V is 0.61 eV from CCSD(T) for this value, so the main value is unsure. CCSD(T) is unsure, since its triples move it by 0.70 eV for this value. Its own record has more doubts.", "ωB97M-V": 8.26, "PBE0-D3(BJ)": 8.59, "r²SCAN-D4": 9.21, "B2GP-PLYP-D3(BJ)": 8.39, "CCSD(T)": 8.87}, {"member": "e⁻ + Co(CO)(NO)(OH2) → Co(CO)(NO)⁺ + H2O + 2 e⁻ (L = OH2, aqua)", "note": "ωB97M-V is 0.48 eV from CCSD(T) for this value, so the main value is unsure. In ωB97M-V, Co(CO)(NO)(OH2) is a mixture of spins (⟨S²⟩ is 1.37, against 0.00 for a pure singlet), and no energy is corrected for that. Its own record has more doubts.", "ωB97M-V": 7.94, "PBE0-D3(BJ)": 8.18, "r²SCAN-D4": 8.71, "B2GP-PLYP-D3(BJ)": 7.65, "CCSD(T)": 8.42}, {"member": "e⁻ + Co(CO)(NO)(thf) → Co(CO)(NO)⁺ + THF + 2 e⁻ (L = thf, tetrahydrofuran)", "note": "In ωB97M-V, Co(CO)(NO)(thf) is a mixture of spins (⟨S²⟩ is 1.38, against 0.00 for a pure singlet), and no energy is corrected for that. In ωB97M-V, Co(CO)(NO)⁺ is a mixture of spins (⟨S²⟩ is 1.59, against 0.75 for a pure doublet), and no energy is corrected for that.", "ωB97M-V": 8.22, "PBE0-D3(BJ)": 8.45, "r²SCAN-D4": 9.01, "B2GP-PLYP-D3(BJ)": 7.76}, {"member": "e⁻ + Co(CO)(NO)(SMe2) → Co(CO)(NO)⁺ + Me2S + 2 e⁻ (L = SMe2, dimethyl sulfide)", "note": "In ωB97M-V, Co(CO)(NO)(SMe2) is a mixture of spins (⟨S²⟩ is 1.28, against 0.00 for a pure singlet), and no energy is corrected for that. In ωB97M-V, Co(CO)(NO)⁺ is a mixture of spins (⟨S²⟩ is 1.59, against 0.75 for a pure doublet), and no energy is corrected for that.", "ωB97M-V": 8.36, "PBE0-D3(BJ)": 8.71, "r²SCAN-D4": 9.31, "B2GP-PLYP-D3(BJ)": 8.55}], "agreement": {"margin": 0.05, "all methods": {"on_each_member's_sign": {"agree": 13, "disagree": 0}, "on_each_pair's_order": {"agree": 58, "disagree": 12, "too_close_to_tell": 8}}, "PBE0-D3(BJ) against ωB97M-V": {"on_each_member's_sign": {"agree": 13, "disagree": 0}, "on_each_pair's_order": {"agree": 66, "disagree": 0, "too_close_to_tell": 12}, "mean_difference": 0.344, "mean_absolute_difference_as_percent_of_the_mean_size": 4.1, "mean_absolute_difference_in_changes_between_members_as_percent_of_their_mean_size": 23.8}, "r²SCAN-D4 against ωB97M-V": {"on_each_member's_sign": {"agree": 13, "disagree": 0}, "on_each_pair's_order": {"agree": 63, "disagree": 3, "too_close_to_tell": 12}, "mean_difference": 0.994, "mean_absolute_difference_as_percent_of_the_mean_size": 11.9, "mean_absolute_difference_in_changes_between_members_as_percent_of_their_mean_size": 51.3}, "B2GP-PLYP-D3(BJ) against ωB97M-V": {"on_each_member's_sign": {"agree": 13, "disagree": 0}, "on_each_pair's_order": {"agree": 60, "disagree": 11, "too_close_to_tell": 7}, "mean_difference": -0.0223, "mean_absolute_difference_as_percent_of_the_mean_size": 2.8, "mean_absolute_difference_in_changes_between_members_as_percent_of_their_mean_size": 87.6}, "CCSD(T) against ωB97M-V": {"on_each_member's_sign": {"agree": 5, "disagree": 0}, "on_each_pair's_order": {"agree": 9, "disagree": 0, "too_close_to_tell": 1}, "mean_difference": 0.586, "mean_absolute_difference_as_percent_of_the_mean_size": 7.2, "mean_absolute_difference_in_changes_between_members_as_percent_of_their_mean_size": 17.4}}}, {"quantity": "the threshold at 0 K of dissociative attachment, with the electron on what remains, in eV", "methods_and_checks": ["A threshold is the least energy that an electron has to bring for the parts at rest, with no barrier or resonance calculated, and a negative one means that the step gives out energy. Single points in PySCF, in a triple-zeta basis with diffuse functions (quadruple zeta for CCSD(T)), on ωB97X-D3(BJ) structures, with a shared spin–orbit shift and, unless the value is vertical, zero-point energy. A member may never have been made. Each ion has the lowest form that any start reached. Other isomers weren't searched for, and may lie lower. Thresholds of attachment aren't checked against measurements."], "members": [{"member": "e⁻ + Co(vtms)(CO)(NO) → Co(CO)(NO)⁻ + SiMe3(vinyl) (L = vtms, vinyltrimethylsilane)", "note": "In ωB97M-V, Co(vtms)(CO)(NO) is a mixture of spins (⟨S²⟩ is 1.04, against 0.00 for a pure singlet), and no energy is corrected for that. In ωB97M-V, Co(CO)(NO)⁻ is a mixture of spins (⟨S²⟩ is 2.07, against 0.75 for a pure doublet), and no energy is corrected for that.", "ωB97M-V": -0.05, "PBE0-D3(BJ)": 0.06, "r²SCAN-D4": 0.43, "B2GP-PLYP-D3(BJ)": 0.17}, {"member": "e⁻ + Co(C2Me2)(CO)(NO) → Co(CO)(NO)⁻ + MeC≡CMe (L = C2Me2, 2-butyne)", "note": "In ωB97M-V, Co(C2Me2)(CO)(NO) is a mixture of spins (⟨S²⟩ is 0.96, against 0.00 for a pure singlet), and no energy is corrected for that. In ωB97M-V, Co(CO)(NO)⁻ is a mixture of spins (⟨S²⟩ is 2.07, against 0.75 for a pure doublet), and no energy is corrected for that.", "ωB97M-V": 0.02, "PBE0-D3(BJ)": 0.19, "r²SCAN-D4": 0.64, "B2GP-PLYP-D3(BJ)": 0.27}, {"member": "e⁻ + Co(CO)(NO)(N2) → Co(CO)(NO)⁻ + N2 (L = N2, dinitrogen)", "note": "In ωB97M-V, Co(CO)(NO)(N2) is a mixture of spins (⟨S²⟩ is 1.26, against 0.00 for a pure singlet), and no energy is corrected for that. In ωB97M-V, Co(CO)(NO)⁻ is a mixture of spins (⟨S²⟩ is 2.07, against 0.75 for a pure doublet), and no energy is corrected for that.", "ωB97M-V": -1.0, "PBE0-D3(BJ)": -0.88, "r²SCAN-D4": -0.57, "B2GP-PLYP-D3(BJ)": -0.69, "CCSD(T)": -0.71}, {"member": "e⁻ + Co(CO)(NO)(CNMe) → Co(CO)(NO)⁻ + CNMe (L = CNMe, methyl isocyanide)", "note": "ωB97M-V is 0.38 eV from CCSD(T) for this value, so the main value is unsure. In ωB97M-V, Co(CO)(NO)(CNMe) is a mixture of spins (⟨S²⟩ is 1.24, against 0.00 for a pure singlet), and no energy is corrected for that. Its own record has more doubts.", "ωB97M-V": -0.04, "PBE0-D3(BJ)": 0.11, "r²SCAN-D4": 0.44, "B2GP-PLYP-D3(BJ)": 0.36, "CCSD(T)": 0.33}, {"member": "e⁻ + Co(CO)(NO)(PF3) → Co(CO)(NO)⁻ + PF3 (L = PF3, trifluorophosphine)", "note": "In ωB97M-V, Co(CO)(NO)(PF3) is a mixture of spins (⟨S²⟩ is 1.14, against 0.00 for a pure singlet), and no energy is corrected for that. In ωB97M-V, Co(CO)(NO)⁻ is a mixture of spins (⟨S²⟩ is 2.07, against 0.75 for a pure doublet), and no energy is corrected for that.", "ωB97M-V": -0.37, "PBE0-D3(BJ)": -0.25, "r²SCAN-D4": 0.12, "B2GP-PLYP-D3(BJ)": 0.0}, {"member": "e⁻ + Co(CO)(NO)(PH3) → Co(CO)(NO)⁻ + PH3 (L = PH3, phosphine)", "note": "In ωB97M-V, Co(CO)(NO)(PH3) is a mixture of spins (⟨S²⟩ is 1.24, against 0.00 for a pure singlet), and no energy is corrected for that. In ωB97M-V, Co(CO)(NO)⁻ is a mixture of spins (⟨S²⟩ is 2.07, against 0.75 for a pure doublet), and no energy is corrected for that.", "ωB97M-V": -0.44, "PBE0-D3(BJ)": -0.34, "r²SCAN-D4": -0.1, "B2GP-PLYP-D3(BJ)": -0.06, "CCSD(T)": -0.14}, {"member": "e⁻ + Co(CO)(NO)(PMe3) → Co(CO)(NO)⁻ + PMe3 (L = PMe3, trimethylphosphine)", "note": "In ωB97M-V, Co(CO)(NO)(PMe3) is a mixture of spins (⟨S²⟩ is 1.27, against 0.00 for a pure singlet), and no energy is corrected for that. In ωB97M-V, Co(CO)(NO)⁻ is a mixture of spins (⟨S²⟩ is 2.07, against 0.75 for a pure doublet), and no energy is corrected for that.", "ωB97M-V": 0.02, "PBE0-D3(BJ)": 0.14, "r²SCAN-D4": 0.4, "B2GP-PLYP-D3(BJ)": 0.45}, {"member": "e⁻ + Co(CO)(NO)(NMe3) → Co(CO)(NO)⁻ + NMe3 (L = NMe3, trimethylamine)", "note": "In ωB97M-V, Co(CO)(NO)(NMe3) is a mixture of spins (⟨S²⟩ is 1.35, against 0.00 for a pure singlet), and no energy is corrected for that. In ωB97M-V, Co(CO)(NO)⁻ is a mixture of spins (⟨S²⟩ is 2.07, against 0.75 for a pure doublet), and no energy is corrected for that.", "ωB97M-V": -0.26, "PBE0-D3(BJ)": -0.28, "r²SCAN-D4": -0.07, "B2GP-PLYP-D3(BJ)": -0.5}, {"member": "e⁻ + Co(CO)(NO)(py) → Co(CO)(NO)⁻ + pyridine (L = py, pyridine)", "note": "In ωB97M-V, Co(CO)(NO)(py) is a mixture of spins (⟨S²⟩ is 1.35, against 0.00 for a pure singlet), and no energy is corrected for that. In ωB97M-V, Co(CO)(NO)⁻ is a mixture of spins (⟨S²⟩ is 2.07, against 0.75 for a pure doublet), and no energy is corrected for that.", "ωB97M-V": -0.24, "PBE0-D3(BJ)": -0.24, "r²SCAN-D4": -0.02, "B2GP-PLYP-D3(BJ)": -0.52}, {"member": "e⁻ + Co(CO)(NO)(NCMe) → Co(CO)(NO)⁻ + MeCN (L = NCMe, acetonitrile)", "note": "In ωB97M-V, Co(CO)(NO)(NCMe) is a mixture of spins (⟨S²⟩ is 1.30, against 0.00 for a pure singlet), and no energy is corrected for that. In ωB97M-V, Co(CO)(NO)⁻ is a mixture of spins (⟨S²⟩ is 2.07, against 0.75 for a pure doublet), and no energy is corrected for that.", "ωB97M-V": -0.44, "PBE0-D3(BJ)": -0.39, "r²SCAN-D4": -0.14, "B2GP-PLYP-D3(BJ)": -0.13, "CCSD(T)": -0.12}, {"member": "e⁻ + Co(CO)(NO)(OH2) → Co(CO)(NO)⁻ + H2O (L = OH2, aqua)", "note": "In ωB97M-V, Co(CO)(NO)(OH2) is a mixture of spins (⟨S²⟩ is 1.37, against 0.00 for a pure singlet), and no energy is corrected for that. In ωB97M-V, Co(CO)(NO)⁻ is a mixture of spins (⟨S²⟩ is 2.07, against 0.75 for a pure doublet), and no energy is corrected for that.", "ωB97M-V": -0.76, "PBE0-D3(BJ)": -0.8, "r²SCAN-D4": -0.64, "B2GP-PLYP-D3(BJ)": -0.87, "CCSD(T)": -0.57}, {"member": "e⁻ + Co(CO)(NO)(thf) → Co(CO)(NO)⁻ + THF (L = thf, tetrahydrofuran)", "note": "In ωB97M-V, Co(CO)(NO)(thf) is a mixture of spins (⟨S²⟩ is 1.38, against 0.00 for a pure singlet), and no energy is corrected for that. In ωB97M-V, Co(CO)(NO)⁻ is a mixture of spins (⟨S²⟩ is 2.07, against 0.75 for a pure doublet), and no energy is corrected for that.", "ωB97M-V": -0.48, "PBE0-D3(BJ)": -0.53, "r²SCAN-D4": -0.34, "B2GP-PLYP-D3(BJ)": -0.76}, {"member": "e⁻ + Co(CO)(NO)(SMe2) → Co(CO)(NO)⁻ + Me2S (L = SMe2, dimethyl sulfide)", "note": "In ωB97M-V, Co(CO)(NO)(SMe2) is a mixture of spins (⟨S²⟩ is 1.28, against 0.00 for a pure singlet), and no energy is corrected for that. In ωB97M-V, Co(CO)(NO)⁻ is a mixture of spins (⟨S²⟩ is 2.07, against 0.75 for a pure doublet), and no energy is corrected for that.", "ωB97M-V": -0.34, "PBE0-D3(BJ)": -0.27, "r²SCAN-D4": -0.04, "B2GP-PLYP-D3(BJ)": 0.03}], "agreement": {"margin": 0.05, "all methods": {"on_each_member's_sign": {"agree": 6, "disagree": 1, "too_close_to_tell": 6}, "on_each_pair's_order": {"agree": 58, "disagree": 12, "too_close_to_tell": 8}}, "PBE0-D3(BJ) against ωB97M-V": {"on_each_member's_sign": {"agree": 9, "disagree": 0, "too_close_to_tell": 4}, "on_each_pair's_order": {"agree": 66, "disagree": 0, "too_close_to_tell": 12}, "mean_difference": 0.0692, "mean_absolute_difference_as_percent_of_the_mean_size": 25.1, "mean_absolute_difference_in_changes_between_members_as_percent_of_their_mean_size": 25.0}, "r²SCAN-D4 against ωB97M-V": {"on_each_member's_sign": {"agree": 6, "disagree": 1, "too_close_to_tell": 6}, "on_each_pair's_order": {"agree": 63, "disagree": 3, "too_close_to_tell": 12}, "mean_difference": 0.345, "mean_absolute_difference_as_percent_of_the_mean_size": 100.7, "mean_absolute_difference_in_changes_between_members_as_percent_of_their_mean_size": 52.2}, "B2GP-PLYP-D3(BJ) against ωB97M-V": {"on_each_member's_sign": {"agree": 7, "disagree": 0, "too_close_to_tell": 6}, "on_each_pair's_order": {"agree": 60, "disagree": 11, "too_close_to_tell": 7}, "mean_difference": 0.164, "mean_absolute_difference_as_percent_of_the_mean_size": 88.6, "mean_absolute_difference_in_changes_between_members_as_percent_of_their_mean_size": 88.7}, "CCSD(T) against ωB97M-V": {"on_each_member's_sign": {"agree": 4, "disagree": 0, "too_close_to_tell": 1}, "on_each_pair's_order": {"agree": 9, "disagree": 0, "too_close_to_tell": 1}, "mean_difference": 0.294, "mean_absolute_difference_as_percent_of_the_mean_size": 54.9, "mean_absolute_difference_in_changes_between_members_as_percent_of_their_mean_size": 17.4}}}, {"quantity": "the threshold at 0 K of dissociative attachment, with the electron on what is lost, in eV", "methods_and_checks": ["A threshold is the least energy that an electron has to bring for the parts at rest, with no barrier or resonance calculated, and a negative one means that the step gives out energy. Single points in PySCF, in a triple-zeta basis with diffuse functions (quadruple zeta for CCSD(T)), on ωB97X-D3(BJ) structures, with a shared spin–orbit shift and, unless the value is vertical, zero-point energy. A member may never have been made. Each ion has the lowest form that any start reached. Other isomers weren't searched for, and may lie lower. Thresholds of attachment aren't checked against measurements."], "members": [{"member": "e⁻ + Co(CO)(NO)(CNMe) → Co(CO)(NO) + CNMe⁻ (as loosely held pieces) (L = CNMe, methyl isocyanide)", "note": "CNMe⁻ has 1 stretched or broken N–C bond (3.40 Å). Without the long bond, its pieces are CN (Hirshfeld charge -0.92) and CH3 (Hirshfeld charge -0.08). So this value isn't comparable with an intact ion's. In ωB97M-V, Co(CO)(NO)(CNMe) is a mixture of spins (⟨S²⟩ is 1.24, against 0.00 for a pure singlet), and no energy is corrected for that. In ωB97M-V, Co(CO)(NO) is a mixture of spins (⟨S²⟩ is 1.46, against 0.00 for a pure singlet), and no energy is corrected for that.", "ωB97M-V": 1.7, "PBE0-D3(BJ)": 1.96, "r²SCAN-D4": 2.08, "B2GP-PLYP-D3(BJ)": 1.86, "CCSD(T)": 2.03}, {"member": "e⁻ + Co(CO)(NO)(PF3) → Co(CO)(NO) + PF3⁻ (L = PF3, trifluorophosphine)", "note": "In ωB97M-V, Co(CO)(NO)(PF3) is a mixture of spins (⟨S²⟩ is 1.14, against 0.00 for a pure singlet), and no energy is corrected for that. In ωB97M-V, Co(CO)(NO) is a mixture of spins (⟨S²⟩ is 1.46, against 0.00 for a pure singlet), and no energy is corrected for that.", "ωB97M-V": 1.5, "PBE0-D3(BJ)": 1.49, "r²SCAN-D4": 1.83, "B2GP-PLYP-D3(BJ)": 1.67}], "agreement": {"margin": 0.05, "all methods": {"on_each_member's_sign": {"agree": 2, "disagree": 0}, "on_each_pair's_order": {"agree": 1, "disagree": 0}}, "PBE0-D3(BJ) against ωB97M-V": {"on_each_member's_sign": {"agree": 2, "disagree": 0}, "on_each_pair's_order": {"agree": 1, "disagree": 0}, "mean_difference": 0.125, "mean_absolute_difference_as_percent_of_the_mean_size": 8.4, "mean_absolute_difference_in_changes_between_members_as_percent_of_their_mean_size": 135.0}, "r²SCAN-D4 against ωB97M-V": {"on_each_member's_sign": {"agree": 2, "disagree": 0}, "on_each_pair's_order": {"agree": 1, "disagree": 0}, "mean_difference": 0.355, "mean_absolute_difference_as_percent_of_the_mean_size": 22.2, "mean_absolute_difference_in_changes_between_members_as_percent_of_their_mean_size": 25.0}, "B2GP-PLYP-D3(BJ) against ωB97M-V": {"on_each_member's_sign": {"agree": 2, "disagree": 0}, "on_each_pair's_order": {"agree": 1, "disagree": 0}, "mean_difference": 0.165, "mean_absolute_difference_as_percent_of_the_mean_size": 10.3, "mean_absolute_difference_in_changes_between_members_as_percent_of_their_mean_size": 5.0}}}]}